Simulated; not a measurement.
{"formula": "C2H10N2O12S4Zn3", "space_group": "C2/c", "property": "band gap", "method": {"name": "HSE06, without phonons or spin–orbit coupling, but for the values that name the coupling", "program": "dft"}, "notes": ["HSE06's band edges were sought on its k-mesh, at points where the ground state's bands lie at or near their edges, and where its own levels pointed to a narrower gap. So a place that symmetry doesn't fix is usually taken from those bands, and is only rough.", "Coordinates of k are in the reciprocal axes of the conventional cell."], "values": {"band_gap_eV": 6.32, "gap_type": "indirect, but nearly direct", "valence_top_at": "near k = (0.22, 0, −0.39)", "conduction_bottom_at": "near k = (0.51, 0, −0.54)", "least_direct_gap_eV": 6.33, "least_direct_gap_at": "near k = (0.41, 0, −0.5)", "band_gap_with_spin_orbit_eV": 6.32}, "structure": {"cell": {"a": 13.477, "b": 8.309, "c": 12.817, "beta": 105.93}, "sites": [["N", "8f", 0.1903, 0.0529, 0.0237], ["H", "8f", 0.1309, 0.0976, 0.0514], ["H", "8f", 0.1626, 0.0418, 0.4722], ["H", "8f", 0.1711, 0.21, 0.8922], ["H", "8f", 0.2039, 0.3772, 0.0598], ["H", "8f", 0.247, 0.0067, 0.0885], ["Zn", "4e", 0, 0.9935, 0.25], ["Zn", "8f", 0.0396, 0.377, 0.405], ["C", "8f", 0.2323, 0.1773, 0.9642], ["S", "8f", 0.0683, 0.289, 0.6321], ["S", "8f", 0.165, 0.2454, 0.2618], ["O", "8f", 0.0238, 0.117, 0.6253], ["O", "8f", 0.0285, 0.391, 0.9201], ["O", "8f", 0.0837, 0.2464, 0.15], ["O", "8f", 0.1258, 0.2906, 0.5436], ["O", "8f", 0.1283, 0.1068, 0.3222], ["O", "8f", 0.142, 0.3972, 0.3192]], "relaxed_in": "r²SCAN+rVV10", "starting_structure": "a measured one from the Crystallography Open Database"}, "ground_state": {"method": "r²SCAN+rVV10", "program": "dft", "energy_above_hull_meV_per_atom": 151, "band_gap_eV": 5.14, "magnetic_order": "none"}, "notes_on_the_results": {"notes": ["At their nearest, the two edges' k-points lie 0.14 Å⁻¹ apart.", "Spin–orbit coupling doesn't change the gap in r²SCAN on this structure, and so is taken not to change HSE06's."], "on_the_method": {"known_error": "In our tests on 19 crystals other than halides to which it gave over 6 eV, HSE06 missed the measured gap, mostly an edge of absorption, by 0.65 eV on average, and was usually too narrow."}}, "run_times": {"this_property": ["HSE06 single point with band energies (66 atoms, 15 k-points, bands at 8 k-points): 48 s on 32 vCPUs (AMD EPYC).", "r²SCAN single point, 2 runs (66 atoms): 10 s (18 k-points) and 14 s (64 k-points) on 16 vCPUs (AMD EPYC).", "r²SCAN single point with band energies, 3 runs (66 atoms, 18 k-points): from 16 s (bands at 20 k-points) to 25 s (bands at 35 k-points) on 16 vCPUs (AMD EPYC), summing to 64 s.", "r²SCAN+SOC single point with band energies (66 atoms, 18 k-points, with a search for the band edges over many further k-points): 44 s on 16 vCPUs (AMD EPYC).", "Together these used 61 vCPU-minutes.", "Of these, the runs added for a study of the band edges with spin–orbit coupling (methods run: r²SCAN, r²SCAN+SOC) used 35 vCPU-minutes.", "A calculation may also rest on runs that weren't added for it."]}}